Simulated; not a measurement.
{"material": "amorphous SiO₂/largely crystalline HfO₂ with an oxide layer of V, at 3.6×10¹⁴ cations/cm²", "family": "thinner and thicker dipole layers between amorphous silica and largely crystalline hafnia", "design": {"dopant": "V", "codopant": null, "share": 50, "cations": 4}, "added_cations_1e14_per_cm2": {"V": 3.63}, "method": "Learned potentials made this structure. NEP89 quenched the two films, and PET-MAD relaxed them, and then, with every mass set to 25 u, melted the middle of the stack at 5000 K, held it at 3200 K for 4.5 ps, cooled it to 1400 K in 9 ps and then to 100 K, and relaxed it. r²SCAN at 500 eV (PAW, Γ point, dipole correction) then relaxed it for up to 12 steps, towards 0.12 eV/Å. Atoms tagged 0 stayed where the potentials put them, and those tagged 2 moved as one body. The undoped stacks' and crystalline oxides' values were calculated beforehand in the DFT code, with the same PAW files. A threshold shift is the vacuum step of a blank, which is the same stack with a layer of HfO₂, less this stack's. The blank's layer has as many cations as this one. What HSE06 adds to the blank is taken from a blank with eight. No cell was tested for whether bonds still join the silica to the hafnia.", "check_against_measurements": "At this dose the method failed its check. With La, Al and Y, mean shifts from the blank were 0.165 V off, where predicting no shift gives 0.166, though the three came out in the measured order. From the stack with no layer, which wasn't the check's zero, they were 0.05 V off. The measured values were interpolated or scaled from other doses, and the other elements and quantities are unchecked at this one. No measured shift was compared for V.", "limits": "There is no silicon channel, gate metal or fixed charge, and the layer was put at the interface by hand. The potentials have no explicit long-range electrostatics. PET-MAD's energies favour large dipoles more than r²SCAN's do, so it probably exaggerates differences between layers. The slab's free faces can set its gap. The melt's height is fixed by an assumed volume for each oxide, which the added thickness mostly repeats.", "note": "This is one small glass. Its step scatters from glass to glass by 0.6 to 1.2 V, depending on the layer, so only the mean of many is a prediction. A state's shares are as the DFT code divides it among the atoms, and another division would give other shares.", "zero_of_the_shifts": "The blank only adds HfO₂ to HfO₂, which should shift nothing, yet its vacuum step lies 0.21 ± 0.05 V from that of the stack with no layer, for an unknown cause. So the zero of these shifts is unsure by about that much, and those from the blank were mostly more negative than the measured ones. This layer's mean shift is negative from the blank and positive from the stack with no layer, so the calculation doesn't show which way it moves a threshold.", "threshold_shift_of_all_cells_V": {"mean": -0.183, "standard_error": 0.064, "cells": 127, "mean_from_the_stack_with_no_layer": 0.032}, "r2SCAN": {"vacuum_step_hafnia_less_silica_eV": -0.363, "slab_gap_eV": 0.888, "highest_filled_state_shares": {"O": 0.95, "Si": 0.0, "Hf": 0.05, "V": 0.01}, "lowest_empty_state_shares": {"O": 0.27, "Si": 0.02, "Hf": 0.0, "V": 0.71}, "threshold_shift_V": -0.697, "largest_force_left_eV_per_angstrom": 0.068, "dopants": {"V": {"effective_coordination_number": 4.21, "oxygen_bond_angstrom": 1.741, "share_of_its_oxygens_on_Si": 0.38, "share_of_its_oxygens_on_Hf": 0.56}}, "Si_O_Si_bridges": 42, "oxygens_on_one_Si": 12, "O_O_bonds": 0}, "structure_from_the_learned_potentials": {"cell_angstrom": [10.5, 10.5, 28.0], "elements": "O O Si O O O O Si Si O O Si O O O Si O O Si Si Si O O Si O O O Si O O Si Si O O O O O Si Si O O O Si Si O O Si O O Si O O O O O O O O O Si O Si Si O O O O Si Si O O Si Hf O O O Hf Hf O O O Hf O Hf O Hf Hf O O Hf Hf O O O O Hf O O O O Hf Hf O Hf Hf O O O O O O O O O Hf Hf Hf Hf O O O O O Hf O O Hf O O O O Hf O O O Hf Hf O O O Hf O O O O V O O O O O V O O V O O V", "tags": "10001011101011000110110111110011001110110101000100010101111001010000100011221212111121222222212221121212211211221112122212211111111212221122122111111111111111", "positions_angstrom": [[0.174, 3.698, 10.338], [0.514, 7.755, 7.887], [7.578, 5.099, 5.925], [5.448, 2.96, 7.28], [2.567, 3.091, 11.172], [6.96, 9.418, 5.708], [3.062, 7.838, 11.364], [9.426, 4.785, 10.373], [2.756, 0.457, 9.417], [1.35, 4.02, 5.341], [0.435, 1.021, 17.152], [0.034, 3.964, 6.325], [1.401, 1.284, 9.806], [5.501, 5.234, 18.983], [3.249, 5.728, 5.571], [6.077, 6.374, 8.179], [7.47, 6.648, 5.352], [9.733, 6.073, 9.452], [1.072, 2.452, 10.88], [3.808, 7.034, 6.335], [7.458, 2.862, 10.978], [8.114, 3.946, 9.95], [5.039, 7.69, 5.507], [9.739, 2.54, 13.157], [1.24, 5.983, 12.201], [7.908, 9.286, 9.581], [7.482, 1.394, 10.275], [6.817, 8.243, 10.242], [6.71, 7.757, 7.612], [0.316, 5.029, 7.517], [7.917, 0.347, 9.106], [6.682, 9.144, 13.073], [4.504, 6.445, 7.709], [2.979, 3.756, 7.412], [0.332, 1.797, 12.171], [6.994, 0.208, 13.402], [8.384, 2.804, 12.296], [4.164, 3.02, 8.236], [10.389, 5.447, 12.978], [3.39, 10.375, 10.813], [4.05, 3.232, 5.088], [1.854, 6.18, 9.591], [5.555, 2.891, 5.673], [4.193, 9.035, 11.306], [9.461, 0.794, 8.519], [3.743, 1.508, 8.645], [9.966, 0.881, 6.99], [6.149, 2.672, 14.815], [0.534, 10.145, 6.677], [2.902, 4.169, 5.821], [2.411, 9.718, 8.417], [6.55, 6.674, 9.741], [6.595, 4.036, 5.161], [6.001, 3.47, 11.4], [0.008, 2.388, 6.713], [3.085, 9.692, 14.596], [5.556, 10.236, 15.935], [5.305, 8.85, 10.145], [5.039, 9.092, 12.727], [0.559, 6.25, 8.528], [9.084, 4.483, 5.76], [3.944, 0.017, 15.734], [1.488, 8.949, 7.331], [4.453, 3.896, 9.548], [8.576, 0.774, 6.18], [6.12, 1.372, 5.498], [6.996, 5.216, 7.461], [7.029, 0.372, 6.434], [2.405, 6.365, 11.135], [2.605, 8.134, 6.445], [6.599, 0.377, 8.059], [6.583, 7.89, 5.988], [9.437, 0.439, 18.654], [2.886, 8.877, 19.313], [6.404, 5.527, 22.903], [1.485, 0.279, 21.097], [3.927, 3.715, 18.672], [2.596, 9.026, 21.379], [8.032, 1.905, 19.24], [9.262, 3.778, 20.899], [6.243, 7.252, 17.75], [9.362, 8.031, 14.956], [2.557, 7.024, 14.379], [8.962, 3.643, 18.719], [3.962, 2.029, 22.868], [1.697, 8.347, 17.822], [0.01, 0.276, 22.485], [4.015, 0.28, 20.903], [9.21, 2.029, 22.859], [2.599, 2.029, 21.388], [7.846, 5.526, 21.376], [9.209, 5.532, 22.855], [6.406, 9.022, 22.904], [2.644, 1.966, 19.302], [1.153, 2.027, 22.912], [5.261, 0.273, 22.488], [4.012, 3.776, 20.904], [8.653, 7.797, 16.807], [3.131, 10.254, 17.11], [6.731, 3.774, 21.097], [4.462, 7.042, 18.9], [5.259, 7.274, 22.482], [0.807, 8.538, 15.92], [5.26, 3.775, 22.489], [7.848, 2.026, 21.381], [8.351, 5.606, 19.111], [3.014, 5.569, 19.292], [1.482, 3.777, 21.098], [5.366, 9.374, 18.731], [8.114, 0.208, 16.809], [9.26, 7.276, 20.892], [6.732, 0.275, 21.094], [10.475, 3.718, 17.434], [0.015, 2.107, 19.315], [6.812, 9.14, 17.436], [0.007, 3.777, 22.487], [7.433, 1.15, 15.085], [2.596, 5.529, 21.382], [1.152, 5.529, 22.906], [9.264, 0.281, 20.897], [7.725, 3.797, 17.154], [4.01, 7.274, 20.898], [6.405, 2.023, 22.908], [4.072, 0.435, 18.833], [0.08, 9.225, 18.697], [3.701, 4.288, 14.306], [9.352, 7.403, 18.734], [3.706, 1.561, 15.262], [0.591, 6.773, 18.16], [3.405, 7.202, 17.11], [5.079, 2.028, 18.432], [0.007, 7.276, 22.479], [8.066, 9.147, 19.114], [1.479, 7.277, 21.087], [3.962, 9.025, 22.854], [7.846, 9.026, 21.374], [6.472, 5.282, 17.177], [9.218, 1.733, 14.449], [6.73, 7.276, 21.086], [1.154, 9.024, 22.904], [3.962, 5.901, 15.539], [9.211, 9.027, 22.849], [3.96, 5.529, 22.859], [9.232, 5.42, 11.849], [4.337, 2.359, 12.707], [4.209, 3.735, 11.273], [0.447, 8.753, 13.493], [4.612, 4.497, 16.836], [9.888, 6.343, 14.222], [3.72, 5.373, 11.531], [0.017, 3.927, 13.53], [1.057, 2.44, 17.869], [5.818, 6.176, 15.386], [2.469, 3.257, 17.277], [1.791, 8.521, 14.472], [7.536, 8.475, 14.324], [7.283, 8.309, 11.804], [4.487, 2.784, 14.314]]}, "structure_after_r2SCAN": {"cell_angstrom": [10.5, 10.5, 28.0], "elements": "O O Si O O O O Si Si O O Si O O O Si O O Si Si Si O O Si O O O Si O O Si Si O O O O O Si Si O O O Si Si O O Si O O Si O O O O O O O O O Si O Si Si O O O O Si Si O O Si Hf O O O Hf Hf O O O Hf O Hf O Hf Hf O O Hf Hf O O O O Hf O O O O Hf Hf O Hf Hf O O O O O O O O O Hf Hf Hf Hf O O O O O Hf O O Hf O O O O Hf O O O Hf Hf O O O Hf O O O O V O O O O O V O O V O O V", "tags": "10001011101011000110110111110011001110110101000100010101111001010000100011221212111121222222212221121212211211221112122212211111111212221122122111111111111111", "positions_angstrom": [[0.122, 3.687, 10.274], [0.514, 7.755, 7.887], [7.578, 5.099, 5.925], [5.448, 2.96, 7.28], [2.519, 3.16, 11.117], [6.96, 9.418, 5.708], [2.986, 7.86, 11.326], [9.39, 4.787, 10.335], [2.744, 0.467, 9.408], [1.35, 4.02, 5.341], [0.238, 1.101, 16.992], [0.034, 3.964, 6.325], [1.391, 1.301, 9.771], [5.296, 5.292, 18.841], [3.249, 5.728, 5.571], [6.077, 6.374, 8.179], [7.47, 6.648, 5.352], [9.716, 6.079, 9.427], [1.049, 2.474, 10.837], [3.808, 7.034, 6.335], [7.426, 2.884, 10.956], [8.069, 3.961, 9.911], [5.039, 7.69, 5.507], [9.717, 2.539, 13.119], [1.204, 5.951, 12.153], [7.886, 9.293, 9.574], [7.455, 1.416, 10.252], [6.787, 8.244, 10.218], [6.71, 7.757, 7.612], [0.316, 5.029, 7.517], [7.912, 0.355, 9.109], [6.606, 9.174, 13.013], [4.504, 6.445, 7.709], [2.979, 3.756, 7.412], [0.318, 1.813, 12.13], [6.93, 0.246, 13.266], [8.371, 2.823, 12.253], [4.164, 3.02, 8.236], [10.347, 5.443, 12.944], [3.372, 10.385, 10.794], [4.05, 3.232, 5.088], [1.849, 6.167, 9.567], [5.555, 2.891, 5.673], [4.145, 9.025, 11.262], [9.461, 0.794, 8.519], [3.743, 1.508, 8.645], [9.966, 0.881, 6.99], [6.064, 2.712, 14.679], [0.534, 10.145, 6.677], [2.902, 4.169, 5.821], [2.411, 9.718, 8.417], [6.544, 6.665, 9.733], [6.595, 4.036, 5.161], [5.986, 3.512, 11.406], [0.008, 2.388, 6.713], [2.916, 9.823, 14.36], [5.383, 10.272, 15.732], [5.262, 8.822, 10.102], [4.976, 9.077, 12.679], [0.559, 6.25, 8.528], [9.084, 4.483, 5.76], [3.78, 0.081, 15.546], [1.488, 8.949, 7.331], [4.467, 3.887, 9.542], [8.576, 0.774, 6.18], [6.12, 1.372, 5.498], [6.996, 5.216, 7.461], [7.029, 0.372, 6.434], [2.382, 6.36, 11.115], [2.605, 8.134, 6.445], [6.599, 0.377, 8.059], [6.583, 7.89, 5.988], [9.247, 0.514, 18.517], [2.682, 8.957, 19.14], [6.166, 5.605, 22.736], [1.247, 0.357, 20.93], [3.721, 3.787, 18.51], [2.358, 9.104, 21.211], [7.829, 1.974, 19.057], [9.024, 3.855, 20.731], [6.051, 7.33, 17.645], [9.26, 8.051, 14.861], [2.426, 7.125, 14.247], [8.772, 3.708, 18.556], [3.723, 2.107, 22.7], [1.504, 8.41, 17.656], [-0.229, 0.353, 22.317], [3.777, 0.357, 20.736], [8.972, 2.106, 22.691], [2.361, 2.106, 21.22], [7.608, 5.604, 21.208], [8.97, 5.609, 22.687], [6.167, 9.1, 22.736], [2.401, 2.045, 19.117], [0.914, 2.105, 22.744], [5.022, 0.351, 22.32], [3.774, 3.854, 20.736], [8.492, 7.817, 16.669], [2.959, 10.308, 16.911], [6.493, 3.852, 20.929], [4.254, 7.1, 18.756], [5.021, 7.351, 22.314], [0.661, 8.647, 15.741], [5.022, 3.852, 22.321], [7.609, 2.103, 21.213], [8.123, 5.678, 18.907], [2.799, 5.644, 19.112], [1.244, 3.854, 20.93], [5.175, 9.501, 18.553], [7.96, 0.24, 16.666], [9.021, 7.353, 20.724], [6.494, 0.353, 20.926], [10.298, 3.831, 17.291], [-0.186, 2.192, 19.155], [6.613, 9.193, 17.289], [-0.231, 3.854, 22.319], [7.343, 1.183, 14.964], [2.358, 5.606, 21.214], [0.913, 5.607, 22.738], [9.025, 0.358, 20.729], [7.548, 3.848, 16.982], [3.772, 7.352, 20.73], [6.166, 2.101, 22.74], [3.842, 0.507, 18.67], [-0.109, 9.295, 18.523], [3.697, 4.356, 14.097], [9.174, 7.473, 18.594], [3.577, 1.656, 15.136], [0.402, 6.839, 17.995], [3.231, 7.277, 16.954], [4.855, 2.097, 18.283], [-0.231, 7.354, 22.311], [7.87, 9.212, 18.954], [1.24, 7.355, 20.919], [3.724, 9.102, 22.686], [7.608, 9.103, 21.206], [6.322, 5.359, 17.076], [9.166, 1.712, 14.383], [6.492, 7.354, 20.918], [0.915, 9.101, 22.736], [3.825, 5.972, 15.405], [8.973, 9.105, 22.681], [3.722, 5.607, 22.691], [9.196, 5.415, 11.81], [4.28, 2.335, 12.577], [4.185, 3.75, 11.274], [0.295, 8.761, 13.304], [4.442, 4.57, 16.686], [9.832, 6.352, 14.172], [3.723, 5.421, 11.476], [-0.023, 3.93, 13.508], [0.866, 2.522, 17.697], [5.669, 6.28, 15.284], [2.281, 3.312, 17.083], [1.646, 8.614, 14.282], [7.425, 8.535, 14.282], [7.236, 8.316, 11.775], [4.413, 2.828, 14.189]]}, "run_times": ["melt and quench of 2 cells with the learned potential PET-MAD, 64 runs (158 atoms): 4,164 to 5,514 s each on 4 vCPUs (AMD EPYC).", "r²SCAN relaxation, 128 runs (158 atoms): 107 to 878 s each on 16 vCPUs (AMD EPYC, Intel Xeon).", "HSE06 single point, 4 runs (158 atoms): 490 to 1,251 s each on 16 vCPUs (AMD EPYC, Intel Xeon)."]}